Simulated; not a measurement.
{"formula": "CrSi2", "space_group": "P6_222", "property": "point defect", "of": {"defect": "Al on Si's site"}, "method": {"name": "DD-RSH-CAM supercell at one k-point, with the atoms held where r²SCAN left them after a search in PBEsol, and corrected for its size", "program": "VASP 6.6.1, with our DFT code for the band gap and the permittivities, and pydefect 0.10.1 for the correction", "known_error": "Four deep acceptors' levels were 0.4 to 1.2 eV deeper than measured."}, "notes": ["Charges from +1 to −1 were calculated, in a supercell of 72 atoms whose images lie 9.9 Å apart. There, at one mean-value k-point, away from Γ, VASP relaxed six defect structures with PBEsol, and then, with r²SCAN, the best at each charge that the defect held. A relaxation stops, often at its first step in the second functional, once it is predicted to gain under 4 meV more in the first or 8 meV in the second, and that gain is counted. One that runs out of steps may have up to 50 meV left. The size correction (after Kumagai and Oba) uses a static permittivity of 49 to 56 by axis.", "The remaining notes are on the crystal's structure and ground state.", "A real form can lie above another if it is made at high pressure or temperature. DFT can also misrank two forms, as r²SCAN puts rutile above anatase, and hcp Co above bcc.", "r²SCAN puts the magnetic metals Cr, Fe and Co too low in energy beside many of their compounds, so one that has been made can seem unstable, most of all where that element is among its competing phases.", "In an intermetallic compound, boride, carbide or silicide of a transition metal, the gap in r²SCAN can be too wide as well as too narrow."], "caution": "Some of these results are doubtful; see the notes after them.", "values": {"stable_charges": null, "transition_levels": null}, "structure": {"cell": {"a": 4.365, "c": 6.314}, "sites": [["Cr", "3c", 0.5, 0, 0], ["Si", "6i", 0.1662, 0.3324, 0]], "relaxed_in": "r²SCAN", "starting_structure": "a measured one from the Crystallography Open Database"}, "ground_state": {"method": "r²SCAN", "program": "our DFT code", "energy_above_hull_meV_per_atom": 21, "magnetic_order": "none"}, "notes_on_the_results": {"notes": ["VASP then ran DD-RSH-CAM on two of the defect's structures and on the perfect cell, with the atoms held. Those are the states that were stable in r²SCAN or might become so, and the hybrid hasn't tested any other charge. The valence-band top is the perfect cell's highest level, moved by r²SCAN's step from its k-point to the true top, and the gap of 1.3 eV is DD-RSH-CAM's by our DFT code. DD-RSH-CAM's share of exact exchange falls from 100% at short range to 4% at long range, which is the inverse of the crystal's electronic permittivity, and is half way between at 0.3 Å. Where a band edge is made of d levels whose shell isn't full, DD-RSH-CAM's gap can be far too wide: by 1 to 3 eV in the monoxides from MnO to NiO (Liu et al., 2020, J. Phys.: Condens. Matter 32, 015502). In our tests it is 0.7 eV too wide in TiO₂, whose shell is empty, and in LiCoO₂, whose cobalt has no moment, it is 6.5 eV where HSE06 gives 4.2.", "Its levels in DD-RSH-CAM aren't settled, since not every run finished soundly.", "Counting from the valence-band top, the study from r²SCAN's energies, in HSE06's gap of 1.4 eV, has (0/−1) not settled.", "These further numbers aren't settled. DD-RSH-CAM has only a state at a charge of −1, and so no level.", "The remaining notes are on the crystal's structure and ground state.", "The crystal lies 21 meV per atom above another structure of this formula, one from the Materials Project in space group I4/mmm."]}, "run_times": {"this_property": ["Our DFT code, r²SCAN DFPT permittivity and Born charges with their ground state (9 atoms, 486 k-points, 486-point k-mesh for the density and further k-points of its own for the field's response): 17 s on 16 vCPUs (Intel Xeon).", "Our DFT code, RPA@r²SCAN dielectric matrix at one q-point with its ground state (9 atoms, 2×2×2 k-mesh, 935 empty bands, 150 eV screening cutoff): 10 s on 16 vCPUs (Intel Xeon).", "Our DFT code, DD-RSH-CAM single point (9 atoms, 180 k-points): 19 s on 16 vCPUs (AMD EPYC).", "Our DFT code, DD-RSH-CAM's screened stand-in single point with band energies (9 atoms, 180 k-points, bands at 2 k-points): 36 s on 16 vCPUs (AMD EPYC).", "Our DFT code, r²SCAN single point (9 atoms, 108 k-points): 5 s on 4 vCPUs (AMD EPYC).", "Our DFT code, HSE06 single point with band energies (9 atoms, 180 k-points, bands at 2 k-points): 39 s on 16 vCPUs (AMD EPYC).", "Our DFT code, r²SCAN single point with band energies (9 atoms, 245 k-points, bands at 4 k-points): 5 s on 4 vCPUs (AMD EPYC).", "Our DFT code, r²SCAN DFPT Γ-point phonons, permittivity and Born charges with their ground state (9 atoms, 486 k-points, 486-point k-mesh for the density and further k-points of its own for the field's response): 30 s on 16 vCPUs (AMD EPYC).", "pydefect, finite-size charge corrections, 6 runs: 2 to 3 s each on 4 vCPUs (AMD EPYC), summing to 13 s.", "Its runs, timed or not, include those on the perfect crystal, and the semilocal search for the defect's structures."]}}